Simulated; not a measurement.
{"material": "amorphous Al₃₉B₃₈Si₂₃ oxynitride with 47% N", "nominal_atomic_percent": {"Al": 16.9, "B": 16.47, "N": 26.63, "O": 30.03, "Si": 9.97}, "how_its_cells_were_made": "The learned potential PET-MAD-S 1.6 cooled 6 melts of about 98 atoms (starting temperature 3800 to 4200 K) at 100 to 120 K/ps, with its pressure corrected to DFT's, to 45% of their starting temperature, and then to 300 K in a few ps. VASP, in r²SCAN+rVV10 without spin, then relaxed each glass's atoms and volume at 0 K. Springs kept the hot anions from pairing. So fast a quench leaves more disorder than a real glass has, and the composition may really crystallise or unmix.", "caution": "Some of these results are doubtful; see the notes after them.", "cells": 6, "density": {"method": "The volume that VASP's r²SCAN+rVV10 gave after the learned potential's quench.", "known_error": "It was 4% from the measured density (root mean square) in 45 oxide glasses and dense films.", "g_per_cm3": 2.63}, "thermal_conductivity": {"method": "Calculated by the harmonic theory of Allen and Feldman, in r²SCAN+rVV10 without spin, by our plane-wave PAW DFT code. That relaxed each cell's atoms again at its volume, to 0.003 eV/Å, and found its force constants by perturbation theory, at 500 eV and Γ. They were interpolated to 4×4×4 wavevectors, with the long-ranged forces of the Born charges. A mode's diffusivity sums its couplings to the others by the heat flux, and we gave that sum's delta function a Gaussian's standard deviation of 1.8 to 1.9 meV, which is four spacings of the lower half of the modes. The modes have Bose–Einstein statistics, and the structure is frozen at every temperature. Anharmonicity, the long free paths of sound waves, any electrons' heat and a film's interfaces are left out.", "known_error": "It usually reads low, and it failed its check on films. For about 55 bulk oxide glasses at room temperature, it gave a median 0.8 of the measured value, and 0.65 to 1.1 for eight in ten. About a quarter of those were measured as diffusivities, which we multiplied by our own heat capacities. For 19 oxide and nitride films the median was 0.8 too, but that range was 0.5 to 1.6, and it predicted the changes between one laboratory's films no better than assuming none. In–Zn and In–Ga–Zn oxides read 0.45 to 0.75, and no oxide of Hf or Zr could be checked. Other temperatures are nearly unchecked, and the cold values can be much lower still, as Si₃N₄'s was at 100 K.", "numerical_tests": "In tests on three to fourteen oxide cells each, other k-points, a higher cutoff or HSE06 moved the value at 300 K by under 2%. Twice the atoms moved Al₂O₃'s by 2%, and SiO₂'s by −1 ± 8%. VASP's force constants, with our own sum, agreed within 3% in two cells.", "cautions": ["Some of these results are doubtful; see the notes after them."], "at_300_k_w_per_m_k": 1.1, "its_standard_error_over_the_cells": 0.03, "by_cell_at_300_k_w_per_m_k": {"1": 1.1, "2": 0.996, "3": 1.22, "4": 1.08, "5": 1.14, "6": 1.07}, "thermal_diffusivity_at_300_k_mm2_per_s": 0.531, "by_temperature_w_per_m_k": {"100 K": 0.45, "150 K": 0.688, "200 K": 0.868, "250 K": 1.0, "300 K": 1.1, "400 K": 1.24, "500 K": 1.32, "600 K": 1.37}, "notes_on_the_results": {"cautions": ["In cell 6, some interpolated modes away from Γ are imaginary, and are left out.", "In cell 4, halving or doubling the Gaussian changes the value at 100 K by 11%."]}}, "minimum_thermal_conductivity": {"method": "Cahill and Pohl's formula, for comparison, with the speeds of sound from Voigt's averages of VASP's r²SCAN+rVV10 elastic constants. For those a learned potential proposed how the ions follow a strain.", "known_error": "For about 75 oxides and nitrides, the value at 300 K was a median 1.0 times the measured one, and 0.7 to 1.6 for eight in ten. Such cells' Young's moduli average about a fifth under the measured ones, so the speeds are probably a tenth low.", "longitudinal_and_transverse_speeds_km_per_s": [7.92, 4.48], "at_300_k_w_per_m_k": 1.4, "at_high_temperature_w_per_m_k": 1.9}, "thermodynamics": {"method": "Our harmonic sums over the same r²SCAN+rVV10 modes of our DFT code, at constant volume.", "known_error": "They weren't checked against measurements. They leave out anharmonicity, expansion, the glass transition and the configurational entropy.", "heat_capacity_j_per_g_k": {"100 K": 0.225, "150 K": 0.391, "200 K": 0.543, "250 K": 0.675, "300 K": 0.788, "400 K": 0.958, "500 K": 1.07, "600 K": 1.15}, "vibrational_entropy_at_300_k_j_per_k_and_mole_of_atoms": 11.4, "zero_point_energy_mev_per_atom": 113.0}, "vibrations": {"method": "Our sums over the same harmonic r²SCAN+rVV10 modes and Allen–Feldman diffusivities of our DFT code, with the cells pooled. A participation ratio is 1 where all atoms share a mode's energy equally.", "known_error": "They weren't checked against measurements. In four cells of various glasses, VASP's wavenumbers agreed within about 5 cm⁻¹ (root mean square). So small a cell describes the lowest band poorly, and overstates a localised mode's participation ratio.", "columns": ["per cent of the modes", "their mean diffusivity in mm²/s", "per cent of the conductivity at 300 K", "their mean participation ratio at Γ", "per cent of the infrared intensity at Γ, by the Born charges of every cell"], "by_wavenumber_per_cm": {"0 to 100": [2.4, 1.265, 10.0, 0.31, 0.2], "100 to 200": [9.4, 0.766, 23.3, 0.41, 0.9], "200 to 300": [11.6, 0.649, 22.7, 0.43, 1.9], "300 to 400": [11.8, 0.555, 17.6, 0.44, 3.8], "400 to 500": [10.0, 0.449, 10.5, 0.43, 4.9], "500 to 600": [9.2, 0.364, 6.5, 0.41, 6.8], "600 to 700": [9.9, 0.283, 4.5, 0.34, 8.8], "700 to 800": [8.4, 0.21, 2.3, 0.29, 10.5], "800 to 900": [6.1, 0.18, 1.1, 0.19, 9.1], "900 to 1000": [5.4, 0.157, 0.6, 0.15, 9.5], "1000 to 1100": [4.7, 0.154, 0.4, 0.13, 9.3], "1100 to 1200": [3.7, 0.137, 0.2, 0.11, 8.3], "1200 to 1300": [2.4, 0.164, 0.1, 0.1, 8.8], "1300 to 1400": [2.6, 0.18, 0.1, 0.08, 8.0], "1400 to 1500": [1.4, 0.149, 0.0, 0.06, 5.1], "1500 to 1600": [0.5, 0.072, 0.0, 0.04, 1.6], "1600 to 1700": [0.1, 0.036, 0.0, null, 0.0], "1700 to 1800": [0.1, 0.027, 0.0, 0.02, 0.3], "1800 to 1900": [0.3, 0.052, 0.0, 0.02, 1.9], "1900 to 2000": [0.1, 0.02, 0.0, 0.02, 0.4]}}, "dielectric_response": {"method": "Perturbation theory in r²SCAN+rVV10 by our DFT code, on a shifted 2×2×2 mesh, with the ions' part from the harmonic modes at Γ. One soft mode can dominate that part in a cell, so these are medians over every cell.", "known_error": "These weren't themselves checked against measurements. In 356 oxide cells both constants were a median 2% above those of a method in VASP, whose static constant erred by about 25% against measured oxides. That one was 1.6 to 1.8 times too high for five of nine films with much La or Zr, and only 0.4 to 0.6 of the four highest measured constants, those of Nb₂O₅, SrTa₂O₆, LaLuO₃ and a bismuth borate.", "electronic_dielectric_constant": 3.14, "static_dielectric_constant": 7.12, "mean_born_charges_e": {"Al": 2.8, "B": 2.02, "N": -2.13, "O": -1.85, "Si": 3.21}}, "notes_on_the_results": {"caution": ["In these cells, as last relaxed in r²SCAN+rVV10 by our DFT code, boron has only two neighbours within 2 Å at 8 of 97 sites. The learned potential's fast quench often leaves such atoms, which a real glass needn't have. In r²SCAN+rVV10, cells with them typically have a harmonic mode at 1,800 to 2,100 cm⁻¹, which cells without them lack."]}, "run_times": ["r²SCAN+rVV10 relaxation, perturbation theory with a field and Allen–Feldman sums in our DFT code, 6 runs (97 to 99 atoms): 307 to 373 s each on 16 vCPUs (AMD EPYC)."]}